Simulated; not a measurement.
{"formula": "Ba4YMg5", "space_group": "P4/mmm", "property": "Bader charges", "method": {"name": "r²SCAN, with Bader's analysis of the density", "program": "our DFT code", "known_error": "In our tests on over 100 crystals, our DFT code's and VASP's mean charges of an element differed by 0.01 e in the median, and by about 0.3 e at most, in perchlorates, where our DFT code's match a calculation with all the electrons."}, "notes": ["A Bader charge is not an oxidation state: in a salt it's usually smaller, and in an alloy it also counts how the atoms share the space.", "Our own script averages the atoms' charges, and gives any maximum of the density on a bond between two like atoms of a non-metal or metalloid to those atoms.", "Electrons between the atoms, as in an electride, count as an atom's unless the density has a maximum there."], "caution": "The crystal's structure or ground state is in some doubt; see the notes after the results.", "values": {"mean_charges_e": {"Ba": 0.88, "Y": 0.89, "Mg": -0.88}, "mean_basin_volumes_Å3": {"Ba": 35.9, "Y": 27.9, "Mg": 42.5}}, "structure": {"cell": {"a": 4.176, "c": 22.024}, "sites": [["Ba", "2g", 0, 0, 0.1833], ["Ba", "2g", 0, 0, 0.395], ["Y", "1a", 0, 0, 0], ["Mg", "1d", 0.5, 0.5, 0.5], ["Mg", "2h", 0.5, 0.5, 0.074], ["Mg", "2h", 0.5, 0.5, 0.2899]], "relaxed_in": "r²SCAN", "starting_structure": "a calculated one from the Alexandria database"}, "ground_state": {"method": "r²SCAN", "program": "our DFT code", "energy_above_hull_meV_per_atom": 41, "magnetic_order": "ferromagnetic", "kind_of_order_is_decided_in_this_method": false}, "notes_on_the_results": {"notes": ["The remaining notes are on the crystal's structure and ground state.", "The magnetic order is undecided, since no order with opposed spins was tried. DFT often gives a metal weak moments that the real one lacks, so this one's may not be real."]}, "run_times": {"this_property": ["Our DFT code, r²SCAN single point with Bader charges (10 atoms, 288 k-points, spin-polarised): 21 s on 16 vCPUs (AMD EPYC)."]}}